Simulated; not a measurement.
{"formula": "CuSe", "space_group": "P6_3/mmc", "property": "relaxed structure and ground state", "method": {"name": "LDA", "program": "dft", "in_general": "The crystal is relaxed with density functional theory in a plane-wave PAW code, using LDA, the local density approximation, with spin. DFT starts from a learned potential's guess (PET-MAD or PET-OMat) where that lies near the starting structure, and from the starting structure too where the guess goes far. A few collinear magnetic orders are tried wherever a moment survives, and the relaxation keeps the starting symmetry unless such an order lowers it. All this is at 0 K, for perfectly ordered crystals, without zero-point energy, spin–orbit coupling, a Hubbard U or long-range dispersion forces.", "caveats": ["Its PAW files were made for PBE, and in tests two programs' LDA formation energies typically differed by 0.01 eV per atom, and by 0.02 in oxides."]}, "structure": {"cell": {"a": 3.909, "c": 16.976}, "sites": [["Cu", "2c", "1/3", "2/3", 0.25], ["Cu", "4f", "1/3", "2/3", 0.6086], ["Se", "2d", "1/3", "2/3", 0.75], ["Se", "4e", 0, 0, 0.0705]], "relaxed_in": "LDA", "starting_structure": "a calculated one from the Materials Project", "before_relaxation": {"space_group": "P6_3/mmc", "cell": {"a": 4.021, "c": 17.485}, "sites": [["Cu", "2c", "1/3", "2/3", 0.25], ["Cu", "4f", "1/3", "2/3", 0.6077], ["Se", "2d", "1/3", "2/3", 0.75], ["Se", "4e", 0, 0, 0.0695]]}}, "values": {"volume_Å3_per_atom": 18.72, "density_g_per_cm3": 6.32, "formation_energy_eV_per_atom": -0.09, "band_gap_eV": 0.0, "magnetic_order": "none"}, "notes_on_the_results": {"notes": ["Relaxed CuSe: space group P6_3/mmc, 12 atoms in the primitive cell, 18.72 Å³ per atom, 6.32 g/cm³", "Neighbours: Cu1 has 3 Se at 2.26 Å [CuSe₃ trigonal plane]. Cu2 has 4 Se (3 at 2.35 and 1 at 2.40 Å) [CuSe₄ tetrahedron, angles 106 to 113°]. Se1 has 5 Cu (3 at 2.26 and 2 at 2.40 Å). Se2 has 3 Cu at 2.35 Å and 1 Se at 2.39 Å. The shortest Cu–Cu distance is 3.29 Å.", "Formation energy: −0.090 eV per atom, from fcc Cu (space group Fm-3m) and trigonal Se (space group P3_121).", "Magnetism: no moments. No lower state came from starting with parallel spins.", "Band gap (LDA): none, so it is a metal. Its electrons could fill whole bands, but these overlap the next by at least 1.68 eV. The density of states at the Fermi level, averaged over about 0.1 eV, is 0.27 per eV per atom."]}, "run_times": {"this_calculation": ["LDA single point, 5 runs (12 atoms): from 5 s (243 k-points, light settings) to 46 s (243 k-points, spin-polarised, light settings) on 4 vCPUs, summing to 1.8 min.", "LDA relaxation (12 atoms, 300 k-points, 4 steps): 41 s on 4 vCPUs (AMD EPYC).", "LDA single point with band energies (12 atoms, 300 k-points, bands at 114 k-points): 25 s on 4 vCPUs (AMD EPYC).", "Together these used 12 vCPU-minutes."]}}